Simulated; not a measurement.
{"formula": "FrLiMnS2", "space_group": "I-4m2", "property": "refractive index and optical absorption", "method": {"name": "r²SCAN+rVV10 by independent particles, moved to HSE06's gap, without excitons, local fields, phonons or spin–orbit coupling", "program": "dft", "known_error": "We have no test on magnets, and in our tests on 54 other crystals with direct gaps over 1.2 eV, it missed the refractive index measured below the gap by 3% on average."}, "notes": ["In a magnet one shift for all transitions is crude, and those within an ion's own shell, which colour many such crystals, are missing.", "The onsets share the error of HSE06's gap. In our tests on eight chalcogenides of divalent manganese, HSE06 missed the measured gap by 0.3 eV on average, and was about 1 eV too narrow in the one oxide.", "The remaining notes are on the crystal's structure and ground state.", "Nearly all the compounds of Fr from which the hull is built are copies of like elements' compounds, so a missing competing phase is likelier than usual.", "Without a U, the gap in r²SCAN+rVV10 of a compound with moments on an open d shell can be several times too narrow.", "r²SCAN+rVV10 can choose the wrong magnetic order, or give one to a crystal that really has none."], "caution": "Some of these results are doubtful; see the notes after them.", "values": {"refractive_index_at_long_wavelengths": 2.09, "electronic_permittivity": 4.35, "refractive_index_at_589_nm": 2.16, "refractive_index_at_589_nm_by_polarisation": {"across c": 2.2, "along c": 2.08}, "birefringence_at_long_wavelengths": 0.098, "birefringence_at_589_nm": 0.124, "abbe_number": 19, "onset_of_direct_absorption_at_1_per_μm_eV": 3.79, "onset_above_band_gap_eV": 0.33, "onset_of_direct_absorption_at_10_per_μm_eV": 4.15, "direct_absorption_at_589_nm_per_μm": 0, "efficiency_of_an_ideal_solar_cell_0.5_μm_thick_by_direct_absorption_percent": 0.3}, "structure": {"cell": {"a": 4.132, "c": 14.142}, "sites": [["Fr", "2a", 0, 0, 0], ["Li", "2c", 0, 0.5, 0.25], ["Mn", "2d", 0, 0.5, 0.75], ["S", "4e", 0, 0, 0.3394]], "relaxed_in": "r²SCAN+rVV10", "starting_structure": "a guess, made by putting other elements into another crystal's structure, with its cell estimated from like compounds, by learned potentials and a fit to DFT's volumes"}, "ground_state": {"method": "r²SCAN+rVV10", "program": "dft", "energy_above_hull_meV_per_atom": 0, "magnetic_order": "antiferromagnetic"}, "notes_on_the_results": {"notes": ["Every transition is moved up by 1.09 eV, which makes the least direct gap 3.76 eV, as in HSE06. The band gap in HSE06 is 3.46 eV, and without phonons nothing is absorbed between the two.", "The transition across r²SCAN+rVV10's least direct gap is weak: its Kane energy 2|p|²/m is 0.12 eV, as a mean over polarisations (0.00 across c and 0.37 along c). The first transition at that point whose mean Kane energy is 1 eV or more lies 0.42 eV higher.", "Some polarisation reaches 1 per μm at 3.77 eV, and at 4.03 eV all of them do, a spread of 0.26 eV. By axis, it is first reached at 3.79 eV across c and 4.03 eV along c.", "Up to 11 eV, the mean ε₂, smoothed by 0.1 eV, has 5 peaks, of which the lowest in energy and the most prominent are 4.1 at 4.6 eV, 4.8 at 5.0 eV, 4.4 at 6.0 eV and 5.6 at 9.3 eV.", "The order of its spins splits polarisations that the given structure makes alike, so the spread of the onsets is unsure, and the birefringence may owe something to that order."]}, "run_times": {"this_property": ["HSE06 single point with band energies (10 atoms, 36 k-points, bands at 5 k-points, spin-polarised): 17 s on 16 vCPUs (Intel Xeon).", "r²SCAN+rVV10 single point with independent-particle optics, 2 runs (10 atoms, 160 k-points, spin-polarised): 32 s (1 k-point for the optics, 31 empty bands) and 2.9 min (55 empty bands, k·p interpolation between the k-points) on 16 vCPUs (Intel Xeon).", "Together these used 59 vCPU-minutes."]}}